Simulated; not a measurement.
{"formula": "Cu3Au", "space_group": "Pm-3m", "property": "sound speeds, the Debye temperature, and rough estimates of the thermal conductivity", "method": {"name": "Christoffel's equation for sound, starting from the crystal as relaxed in PBE", "program": "dft", "run_in": "PBE", "by_quantity": ["Debye temperature, longitudinal speed of sound, transverse speed of sound: PBE, from the elastic constants"], "in_general": "The elastic constants, from strained cells in the ground state's own method, give the speeds and the Debye temperature. Cahill's model gives the conductivity of a glass, and Slack's formula a rough one for the crystal, with no scattering calculated and the anharmonicity guessed from Poisson's ratio. In our test on 51 measured crystals, with r²SCAN's elastic constants, Slack's was typically off by a factor of 2.6, either way. The ground state's own program gives the stresses. Our own scripts fit the elastic constants to them, and apply the published formulas."}, "values": {"longitudinal_sound_speed_of_a_polycrystal_in_km/s": 4.13, "shear_sound_speed_of_a_polycrystal_in_km/s": 1.96, "Debye_mean_of_the_sound_speeds_in_km/s": 2.18, "highest_sound_speed_in_any_direction_in_km/s": 4.38, "lowest_sound_speed_in_any_direction_in_km/s": 1.51, "acoustic_impedance_of_a_polycrystal_in_MRayl": 49.2, "Debye_temperature_from_the_elastic_constants_in_K": 273, "least_lattice_thermal_conductivity_at_300_K_by_Cahill's_model_in_W/(m_K)": 0.73, "lattice_thermal_conductivity_at_300_K_by_Slack's_formula_in_W/(m_K)": null}, "structure": {"cell": {"a": 3.78}, "sites": [["Cu", "3c", 0, 0.5, 0.5], ["Au", "1a", 0, 0, 0]], "relaxed_in": "PBE", "starting_structure": "a measured one from the Crystallography Open Database"}, "notes_on_the_results": {"notes": ["Sound, from the elastic constants by the DFT code's PBE: in a polycrystal 4.13 km/s lengthwise and 1.96 in shear, from a bulk modulus of 142 GPa, a shear modulus of 45.9 GPa and a density of 11.92 g/cm³. Its acoustic impedance is 49.2 MRayl.", "The three waves' speeds in km/s are 3.87, 2.34 and 2.34 along a. Over all directions they range from 1.51 to 4.38.", "Debye temperature: 273 K, from a mean speed of 2.18 km/s, which is over the single crystal's directions and weights the slowest waves most.", "Cahill's model gives 0.73 W/(m K) at 300 K for the conductivity that its lattice would have as a glass, which is roughly the least that it could have.", "In PBE it is a metal, whose electrons carry and scatter heat, so Slack's estimate is left out."]}, "run_times": {"this_calculation": ["PBE relaxation in a fixed cell for the elastic constants, 2 runs (4 atoms, 20×20×20 k-mesh, 1 step): 8 to 9 s each on 16 vCPUs (AMD EPYC)."]}}